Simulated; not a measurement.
{"material": "amorphous Sc₀.₉B₀.₁O₁.₅ on GaSb", "family": "amorphous insulators on silicon, germanium and other cubic channels", "design": {"channel": "GaSb", "host": "Sc", "guest": "B", "share": 0.1, "nitrogen": 0}, "what": "one cell of amorphous Sc₀.₉B₀.₁O₁.₅", "formula": "Sc38B4O63", "method": "Quenched from the melt with the learned potential PET-MAD, which also gave the vibrations, and relaxed with its cell in r²SCAN (our DFT code). The gap with vibrations is from one snapshot, so its difference from the gap at rest is noisy. A gap is at Γ. It passes over one filled level for every 20 anions, and up to as many empty ones that are spread over fewer than ten atoms. The number of empty levels that are passed over is 0 in r²SCAN, 0 in HSE06, and in dielectric-dependent PBE0 0 at rest and 2 in the snapshot. So those four gaps may not all end on the same level. With no empty level passed over in each, and the same filled ones, the gaps would be 4.28, 5.51, 6.32 and 5.63 eV. Our DFT code is version 0.2.0, and VASP is version 6.6.1, in our patched build r10. PET-MAD gives forces in two ways, as the gradient of its energy and by a quicker direct prediction, which needn't agree with it. This cell was quenched with the gradient, and the glasses in the method's own check against measurements with the direct forces. The optical permittivity is from r²SCAN in VASP.", "check_against_measurements": {"summary": "This method failed its check, against internal photoemission from one group on 12 channels and photoemission from seven groups on silicon. Between channels, a change in the insulator's conduction edge over the channel's valence edge was 0.68 eV off (root mean square), where 0.5 was allowed and predicting no change gives 0.70. A change of insulator was 0.69 eV off for electrons, against 0.64, and 0.87 for holes, against 0.92. Without silica, both were about twice as far off as predicting no change. Against internal photoemission, the conduction edges of insulators other than silica lay 0.5 eV too low on silicon, on average, and 0.5 eV too high on germanium. Barriers for holes were 0.7 eV too high on average, and Al₂O₃'s and HfO₂'s on silicon 0.9 to 2.3 eV too high. Nine of the alloy channels weren't compared, SiGe among them. The channel's gap, which the barrier for electrons subtracts, is unchecked, as are the density, the permittivity and the bonds.", "properties": {}}, "caveats": ["By our own rule, a cell is partly crystallised if its cations' strongest Bragg peak is over half a perfect crystal's. Glassy ones have 0.15 to 0.4 of it, and some lie between.", "The hybrid's gaps of these glasses can miss those of real films by about 2 eV either way. Silica's is 9.9 eV against a measured 8.9 (Afanas'ev and Stesmans, 2000)."], "quench_ps": 13.8, "partly_crystallised": false, "density_g_cm3": 3.516, "optical_permittivity_zz": 3.935, "gap_ev": {"r2scan": 4.28, "hse06": 5.511, "dielectric_dependent_pbe0": 6.321, "dielectric_dependent_pbe0_with_vibrations": 6.224}, "cations": {"B": {"anions_around": 3.0, "median_bond_angstrom": 1.38}, "Sc": {"anions_around": 5.789, "median_bond_angstrom": 2.099}}, "largest_force_left_ev_angstrom": 0.056, "structure_from_learned_potential": {"lattice_angstrom": [[10.943, 0.0, 0.0], [0.0, 10.943, 0.0], [0.0, 0.0, 10.943]], "sites_fractional": [["Sc", 0.8582, 0.7973, 0.7877], ["O", 0.1024, 0.3335, 0.7449], ["Sc", 0.3642, 0.3534, 0.5572], ["Sc", 0.7024, 0.0986, 0.2366], ["B", 0.1681, 0.0124, 0.3354], ["Sc", 0.9575, 0.0973, 0.7657], ["O", 0.8049, 0.7109, 0.299], ["Sc", 0.6649, 0.0995, 0.7642], ["Sc", 0.3589, 0.7657, 0.4788], ["O", 0.3002, 0.4299, 0.198], ["Sc", 0.3286, 0.6236, 0.7743], ["O", 0.7449, 0.5887, 0.5615], ["O", 0.6972, 0.1907, 0.5905], ["O", 0.1793, 0.8396, 0.034], ["O", 0.829, 0.4922, 0.1575], ["O", 0.4562, 0.7432, 0.8749], ["O", 0.936, 0.1479, 0.589], ["Sc", 0.0944, 0.1799, 0.4964], ["O", 0.2439, 0.1129, 0.3609], ["O", 0.447, 0.1999, 0.5491], ["Sc", 0.0837, 0.7136, 0.9088], ["Sc", 0.8518, 0.1762, 0.025], ["O", 0.3517, 0.6616, 0.1186], ["B", 0.0623, 0.3166, 0.061], ["Sc", 0.5962, 0.2668, 0.4503], ["O", 0.9967, 0.3371, 0.4558], ["Sc", 0.5183, 0.6236, 0.005], ["O", 0.7729, 0.2669, 0.1723], ["O", 0.0515, 0.2923, 0.1847], ["O", 0.1466, 0.0946, 0.6869], ["O", 0.9612, 0.3389, 0.9901], ["O", 0.1782, 0.3191, 0.0098], ["Sc", 0.5475, 0.8297, 0.7292], ["O", 0.2206, 0.9245, 0.2629], ["Sc", 0.5086, 0.3759, 0.8497], ["O", 0.4295, 0.9077, 0.3895], ["Sc", 0.8802, 0.9085, 0.3048], ["Sc", 0.2261, 0.9274, 0.7042], ["Sc", 0.2044, 0.1768, 0.8546], ["O", 0.3457, 0.1571, 0.1341], ["O", 0.5267, 0.1956, 0.8269], ["O", 0.3913, 0.5121, 0.9112], ["Sc", 0.3421, 0.8695, 0.9578], ["Sc", 0.1243, 0.5001, 0.4514], ["O", 0.6647, 0.0973, 0.0484], ["Sc", 0.8734, 0.6664, 0.4658], ["O", 0.6849, 0.9104, 0.2266], ["O", 0.8549, 0.4097, 0.7207], ["Sc", 0.639, 0.9125, 0.0342], ["O", 0.9387, 0.8376, 0.9473], ["O", 0.3055, 0.027, 0.8711], ["O", 0.9843, 0.5477, 0.3386], ["O", 0.545, 0.1292, 0.3333], ["Sc", 0.4885, 0.143, 0.0006], ["Sc", 0.396, 0.0201, 0.2471], ["O", 0.39, 0.9157, 0.6318], ["O", 0.5959, 0.9522, 0.8581], ["O", 0.4401, 0.676, 0.6253], ["Sc", 0.5674, 0.567, 0.5358], ["Sc", 0.0258, 0.9461, 0.0582], ["Sc", 0.4842, 0.0241, 0.5174], ["O", 0.8077, 0.0681, 0.3766], ["O", 0.8128, 0.1769, 0.848], ["O", 0.4609, 0.9468, 0.0846], ["Sc", 0.9882, 0.4516, 0.8386], ["Sc", 0.9327, 0.6334, 0.182], ["O", 0.0545, 0.0202, 0.3833], ["O", 0.8693, 0.8483, 0.4844], ["O", 0.2383, 0.7783, 0.8175], ["O", 0.009, 0.8113, 0.208], ["O", 0.8895, 0.0338, 0.1398], ["Sc", 0.2406, 0.2671, 0.2311], ["O", 0.5134, 0.6743, 0.3859], ["Sc", 0.8438, 0.31, 0.5687], ["B", 0.0843, 0.746, 0.6081], ["O", 0.1879, 0.8008, 0.5624], ["Sc", 0.8003, 0.0098, 0.5459], ["O", 0.6272, 0.9593, 0.6069], ["Sc", 0.67, 0.4145, 0.0972], ["O", 0.1591, 0.55, 0.8644], ["O", 0.7516, 0.359, 0.4126], ["O", 0.9107, 0.6171, 0.8433], ["Sc", 0.8891, 0.372, 0.2871], ["O", 0.0988, 0.6117, 0.0898], ["O", 0.2375, 0.4826, 0.641], ["Sc", 0.249, 0.5045, 0.0351], ["O", 0.2556, 0.6379, 0.3663], ["O", 0.6486, 0.7358, 0.064], ["O", 0.5653, 0.5429, 0.1783], ["O", 0.6472, 0.4959, 0.9252], ["Sc", 0.7324, 0.5429, 0.7591], ["O", 0.3152, 0.3208, 0.7601], ["O", 0.8367, 0.9711, 0.7301], ["B", 0.213, 0.387, 0.7234], ["O", 0.4837, 0.4278, 0.437], ["O", 0.2278, 0.338, 0.437], ["Sc", 0.1918, 0.7441, 0.1979], ["O", 0.5257, 0.3162, 0.0315], ["O", 0.6941, 0.7252, 0.7579], ["O", 0.0389, 0.6394, 0.5588], ["Sc", 0.6361, 0.7295, 0.2479], ["O", 0.033, 0.8015, 0.7093], ["O", 0.046, 0.0967, 0.934], ["Sc", 0.4096, 0.5484, 0.2816], ["O", 0.5653, 0.4568, 0.6886]]}, "structure_after_r2scan": {"lattice_angstrom": [[11.125, -0.142, -0.108], [-0.142, 10.972, 0.379], [-0.108, 0.379, 10.693]], "sites_fractional": [["Sc", 0.8529, 0.7924, 0.7703], ["O", 0.1012, 0.3508, 0.7114], ["Sc", 0.3854, 0.3501, 0.5784], ["Sc", 0.6978, 0.0992, 0.239], ["B", 0.1886, 0.9942, 0.3908], ["Sc", 0.9588, 0.0707, 0.7854], ["O", 0.8019, 0.7015, 0.2929], ["Sc", 0.6673, 0.1106, 0.759], ["Sc", 0.3545, 0.7784, 0.4658], ["O", 0.2915, 0.4231, 0.1983], ["Sc", 0.3162, 0.6471, 0.7581], ["O", 0.7348, 0.5976, 0.5598], ["O", 0.7084, 0.1892, 0.5831], ["O", 0.2176, 0.8881, 0.0987], ["O", 0.8263, 0.4932, 0.1503], ["O", 0.4467, 0.751, 0.8628], ["O", 0.9399, 0.1419, 0.6025], ["Sc", 0.109, 0.1983, 0.5536], ["O", 0.2096, 0.09, 0.3002], ["O", 0.4623, 0.2001, 0.5527], ["Sc", 0.068, 0.7083, 0.8928], ["Sc", 0.8548, 0.1761, 0.0274], ["O", 0.3474, 0.6615, 0.1113], ["B", 0.051, 0.3249, 0.0514], ["Sc", 0.6036, 0.2843, 0.4496], ["O", 0.0025, 0.3389, 0.4576], ["Sc", 0.5139, 0.626, 0.9968], ["O", 0.7775, 0.2646, 0.1716], ["O", 0.0399, 0.291, 0.1771], ["O", 0.1396, 0.0978, 0.7276], ["O", 0.9548, 0.3459, 0.974], ["O", 0.1678, 0.3334, 0.0076], ["Sc", 0.5486, 0.8367, 0.717], ["O", 0.2061, 0.8771, 0.3553], ["Sc", 0.4958, 0.384, 0.8585], ["O", 0.4279, 0.9256, 0.3589], ["Sc", 0.8594, 0.8939, 0.2927], ["Sc", 0.2309, 0.9389, 0.6932], ["Sc", 0.2162, 0.1635, 0.8879], ["O", 0.3186, 0.1487, 0.0796], ["O", 0.5382, 0.2114, 0.8238], ["O", 0.3814, 0.5204, 0.9067], ["Sc", 0.3457, 0.865, 0.9601], ["Sc", 0.1308, 0.4891, 0.4608], ["O", 0.6681, 0.1023, 0.0456], ["Sc", 0.8743, 0.6587, 0.466], ["O", 0.6819, 0.905, 0.2299], ["O", 0.845, 0.4137, 0.7128], ["Sc", 0.6417, 0.9206, 0.0306], ["O", 0.9601, 0.8562, 0.9223], ["O", 0.3214, 0.0223, 0.8608], ["O", 0.9951, 0.5503, 0.3295], ["O", 0.5658, 0.1529, 0.3385], ["Sc", 0.4926, 0.1388, 0.9923], ["Sc", 0.3358, 0.988, 0.2057], ["O", 0.3883, 0.9214, 0.6132], ["O", 0.5956, 0.9584, 0.8489], ["O", 0.4473, 0.6903, 0.6193], ["Sc", 0.5584, 0.5806, 0.5338], ["Sc", 0.0309, 0.9444, 0.0634], ["Sc", 0.4891, 0.0341, 0.4895], ["O", 0.8286, 0.0605, 0.3624], ["O", 0.8219, 0.1649, 0.8462], ["O", 0.4668, 0.952, 0.0786], ["Sc", 0.9889, 0.454, 0.8139], ["Sc", 0.9279, 0.6338, 0.1753], ["O", 0.1628, 0.0213, 0.5089], ["O", 0.8662, 0.8391, 0.4836], ["O", 0.2224, 0.7946, 0.84], ["O", 0.0056, 0.8104, 0.2109], ["O", 0.8837, 0.0151, 0.1268], ["Sc", 0.2286, 0.256, 0.1906], ["O", 0.5, 0.6834, 0.3733], ["Sc", 0.8535, 0.306, 0.5707], ["B", 0.0915, 0.7208, 0.6168], ["O", 0.2117, 0.751, 0.6038], ["Sc", 0.8035, 0.0089, 0.54], ["O", 0.6272, 0.9569, 0.5807], ["Sc", 0.6644, 0.412, 0.1035], ["O", 0.15, 0.5562, 0.8507], ["O", 0.7633, 0.3702, 0.4107], ["O", 0.9033, 0.6142, 0.8394], ["Sc", 0.8964, 0.3707, 0.2852], ["O", 0.0964, 0.6331, 0.0795], ["O", 0.2625, 0.4918, 0.6454], ["Sc", 0.2435, 0.5192, 0.0308], ["O", 0.2547, 0.6253, 0.3674], ["O", 0.6417, 0.7416, 0.0565], ["O", 0.5601, 0.54, 0.1782], ["O", 0.6355, 0.4983, 0.9266], ["Sc", 0.725, 0.5408, 0.7577], ["O", 0.3059, 0.3151, 0.7747], ["O", 0.8237, 0.9647, 0.7279], ["B", 0.2185, 0.3924, 0.7198], ["O", 0.4839, 0.4366, 0.4369], ["O", 0.2327, 0.3266, 0.4799], ["Sc", 0.1788, 0.7364, 0.2198], ["O", 0.521, 0.3099, 0.0412], ["O", 0.6876, 0.723, 0.758], ["O", 0.0397, 0.621, 0.5626], ["Sc", 0.6314, 0.7218, 0.2435], ["O", 0.0275, 0.7886, 0.6941], ["O", 0.0499, 0.1065, 0.9581], ["Sc", 0.4035, 0.5437, 0.2801], ["O", 0.5526, 0.4553, 0.6856]]}, "run_times": ["r²SCAN and HSE06 on the channel's crystal in our DFT code (8 atoms): 64 s on 16 vCPUs (AMD EPYC).", "melt and quench of the insulator on the channel with PET-MAD, 10 runs (265 atoms): 1,085 to 3,326 s each on 16 vCPUs (AMD EPYC, Intel Xeon).", "r²SCAN relaxation of the stack in our DFT code, 10 runs (265 atoms): 311 to 919 s each on 16 vCPUs (AMD EPYC, Intel Xeon).", "melt, quench and vibrations of the glass with PET-MAD, on its energy's gradient, 6 runs (105 atoms): 2,030 to 2,257 s each on 4 vCPUs (Intel Xeon).", "r²SCAN relaxation of the glass in our DFT code, 6 runs (105 atoms): 123 to 347 s each on 16 vCPUs (AMD EPYC).", "levels of the glass in our DFT code, once with HSE06 and twice with dielectric-dependent PBE0, 6 runs (105 atoms): 211 to 444 s each on 16 vCPUs (AMD EPYC, Intel Xeon)."]}